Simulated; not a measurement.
{"formula": "LuCoC2", "space_group": "Amm2", "property": "magnetic order and moments", "units": {"net spin moment": "μB per formula unit", "spin moment of Co": "μB"}, "notes": ["An atom's calculated moment is the spin within a sphere whose radius is about 0.4 of its shortest bond. That isn't what is measured: in an ionic crystal it leaves out part of the ion's spin, a tenth in one test. So no difference from a measured moment is worked out.", "A hybrid's magnetic order is among a few collinear orders from r²SCAN's search.", "A ground state's net spin moment is of the spins alone.", "A ground state's spin moment of Co is of the spin within an atomic sphere.", "A ground state's magnetic order is among collinear orders.", "The starting structure is a calculated one from the Materials Project, with 4 atoms in the primitive cell.", "Each ground state has the lowest of a few collinear magnetic orders, which needn't be the real crystal's.", "A method without structure_from relaxed the crystal itself. Its time sums all of its runs on this crystal, with any search of magnetic orders. A method with structure_from starts from that ground state, whose runs its time leaves out, and so does one with relaxed_again_from, which then relaxes the crystal by its own method. Runs on elements and free atoms, which many crystals share, are mostly left out too. Machines differ, so like runs' times can differ severalfold. K-points are counted before symmetry."], "calculated": {"the local density approximation": [{"method": "LDA", "program": "our DFT code", "values": {"magnetic order": "none", "net spin moment": 0.0, "spin moment of Co": 0.0}, "vCPU_hours": 0.21, "longest_run": "Our DFT code, LDA single point (8 atoms, 384 k-points, spin-polarised, light settings): 24 s on 4 vCPUs (Intel Xeon)"}], "GGAs": [{"method": "AM05", "program": "VASP 6.6.1", "values": {"magnetic order": "none", "net spin moment": 0.0, "spin moment of Co": 0.0}}, {"method": "BLYP", "program": "our DFT code", "values": {"magnetic order": "none", "net spin moment": 0.0, "spin moment of Co": 0.0}, "vCPU_hours": 0.19, "longest_run": "Our DFT code, BLYP relaxation (4 atoms, 4,500 k-points, 5 steps): 16 s on 16 vCPUs (AMD EPYC)"}, {"method": "PBE", "program": "our DFT code", "values": {"magnetic order": "none", "net spin moment": 0.0, "spin moment of Co": 0.0}, "vCPU_hours": 0.35, "longest_run": "Our DFT code, PBE relaxation (4 atoms, 4,500 k-points, 5 steps): 47 s on 16 vCPUs (Intel Xeon)"}, {"method": "PBEsol", "program": "our DFT code", "values": {"magnetic order": "none", "net spin moment": 0.0, "spin moment of Co": 0.0}, "vCPU_hours": 0.19, "longest_run": "Our DFT code, PBEsol relaxation (4 atoms, 4,950 k-points, 5 steps): 14 s on 16 vCPUs (Intel Xeon)"}, {"method": "revPBE", "program": "our DFT code", "values": {"magnetic order": "none", "net spin moment": 0.0, "spin moment of Co": 0.0}, "vCPU_hours": 0.19, "longest_run": "Our DFT code, revPBE relaxation (4 atoms, 4,500 k-points, 5 steps): 16 s on 16 vCPUs (Intel Xeon)"}, {"method": "RPBE", "program": "our DFT code", "values": {"magnetic order": "none", "net spin moment": 0.0, "spin moment of Co": 0.0}, "vCPU_hours": 0.21, "longest_run": "Our DFT code, RPBE relaxation (4 atoms, 4,500 k-points, 5 steps): 22 s on 16 vCPUs (AMD EPYC)"}], "GGAs with dispersion forces": [{"method": "BEEF-vdW", "program": "VASP 6.6.1", "values": {"magnetic order": "none", "net spin moment": 0.0, "spin moment of Co": 0.0}}, {"method": "optB86b-vdW", "program": "VASP 6.6.1", "values": {"magnetic order": "none", "net spin moment": 0.0, "spin moment of Co": 0.0}}, {"method": "optB88-vdW", "program": "VASP 6.6.1", "values": {"magnetic order": "none", "net spin moment": 0.0, "spin moment of Co": 0.0}}, {"method": "PBE+D3", "program": "our DFT code", "values": {"magnetic order": "none", "net spin moment": 0.0, "spin moment of Co": 0.0}, "vCPU_hours": 0.25, "longest_run": "Our DFT code, PBE+D3 relaxation (4 atoms, 4,500 k-points, 5 steps): 26 s on 16 vCPUs (AMD EPYC)"}, {"method": "rev-vdW-DF2", "program": "VASP 6.6.1", "values": {"magnetic order": "none", "net spin moment": 0.0, "spin moment of Co": 0.0}}, {"method": "revPBE+D3", "program": "our DFT code", "values": {"magnetic order": "none", "net spin moment": 0.0, "spin moment of Co": 0.0}, "vCPU_hours": 0.17, "longest_run": "Our DFT code, revPBE+D3 single point with band energies (4 atoms, 972 k-points, bands at 726 k-points): 15 s on 4 vCPUs (AMD EPYC)"}, {"method": "rVV10", "program": "VASP 6.6.1", "values": {"magnetic order": "none", "net spin moment": 0.0, "spin moment of Co": 0.0}}, {"method": "vdW-DF-cx", "program": "VASP 6.6.1", "values": {"magnetic order": "none", "net spin moment": 0.0, "spin moment of Co": 0.0}}, {"method": "vdW-DF2", "program": "VASP 6.6.1", "values": {"magnetic order": "none", "net spin moment": 0.0, "spin moment of Co": 0.0}}, {"method": "vdW-DF3-opt2", "program": "VASP 6.6.1", "values": {"magnetic order": "none", "net spin moment": 0.0, "spin moment of Co": 0.0}}], "meta-GGAs": [{"method": "LAK", "program": "VASP 6.6.1", "qualified_as": {"net spin moment": "in its own antiferromagnetic order"}, "values": {"magnetic order": "antiferromagnetic", "net spin moment": 0.0, "spin moment of Co": 0.83}}, {"method": "OFR2", "program": "VASP 6.6.1", "values": {"magnetic order": "none", "net spin moment": 0.0, "spin moment of Co": 0.0}}, {"method": "r²SCAN", "program": "our DFT code", "values": {"magnetic order": "none", "net spin moment": 0.0, "spin moment of Co": 0.0}, "vCPU_hours": 0.24, "longest_run": "Our DFT code, r²SCAN single point with band energies (4 atoms, 972 k-points, bands at 726 k-points): 23 s on 4 vCPUs (AMD EPYC)"}, {"method": "r²SCAN", "program": "VASP 6.6.1", "values": {"magnetic order": "none", "net spin moment": 0.0, "spin moment of Co": 0.0}}, {"method": "r²SCAN+D3", "program": "our DFT code", "values": {"magnetic order": "none", "net spin moment": 0.0, "spin moment of Co": 0.0}, "vCPU_hours": 0.23, "longest_run": "Our DFT code, r²SCAN+D3 relaxation (4 atoms, 4,500 k-points, 5 steps): 19 s on 16 vCPUs (AMD EPYC)"}, {"method": "r²SCAN+D4", "program": "our DFT code", "values": {"magnetic order": "none", "net spin moment": 0.0, "spin moment of Co": 0.0}, "vCPU_hours": 0.21, "longest_run": "Our DFT code, r²SCAN+D4 single point with band energies (4 atoms, 972 k-points, bands at 726 k-points): 16 s on 4 vCPUs (AMD EPYC)"}, {"method": "r²SCAN+rVV10", "program": "our DFT code", "values": {"magnetic order": "none", "net spin moment": 0.0, "spin moment of Co": 0.0}, "vCPU_hours": 0.3, "longest_run": "Our DFT code, r²SCAN+rVV10 relaxation (4 atoms, 4,500 k-points, 5 steps): 21 s on 16 vCPUs (AMD EPYC)"}], "hybrid functionals": [{"method": "B3LYP", "program": "our DFT code", "values": {"magnetic order": "none", "net spin moment": 0.0, "spin moment of Co": 0.0}, "vCPU_hours": 5.5, "longest_run": "Our DFT code, B3LYP single point (4 atoms, 9×9×9 k-mesh, spin-polarised): 8.4 min on 16 vCPUs (Intel Xeon)"}, {"method": "HSE06", "program": "our DFT code", "values": {"magnetic order": "none", "net spin moment": 0.0, "spin moment of Co": 0.0}, "vCPU_hours": 14, "longest_run": "Our DFT code, HSE06 relaxation (4 atoms, 9×9×9 k-mesh, spin-polarised, 7 steps): 18 min on 16 vCPUs (AMD EPYC)"}, {"method": "HSE06+D3", "program": "our DFT code", "values": {"magnetic order": "none", "net spin moment": 0.0, "spin moment of Co": 0.0}, "vCPU_hours": 4.0, "longest_run": "Our DFT code, HSE06+D3 relaxation (4 atoms, 9×9×9 k-mesh, 7 steps): 6.2 min on 16 vCPUs (Intel Xeon)"}, {"method": "HSEsol", "program": "our DFT code", "values": {"magnetic order": "none", "net spin moment": 0.0, "spin moment of Co": 0.0}, "vCPU_hours": 16, "longest_run": "Our DFT code, HSEsol relaxation (4 atoms, 9×9×9 k-mesh, spin-polarised, 7 steps): 24 min on 16 vCPUs (AMD EPYC)"}, {"method": "PBE0", "program": "our DFT code", "values": {"magnetic order": "none", "net spin moment": 0.0, "spin moment of Co": 0.0}, "vCPU_hours": 4.5, "longest_run": "Our DFT code, PBE0 relaxation (4 atoms, 9×9×9 k-mesh, 7 steps): 5.9 min on 16 vCPUs (AMD EPYC)"}, {"method": "r²SCAN0", "program": "our DFT code", "qualified_as": {"magnetic order": "its energy against the other sort of order wasn't established"}, "values": {"magnetic order": "ferromagnetic", "net spin moment": 0.83, "spin moment of Co": 1.03}, "vCPU_hours": 20, "longest_run": "Our DFT code, r²SCAN0 relaxation (4 atoms, 9×9×9 k-mesh, spin-polarised, 6 steps): 34 min on 16 vCPUs (Intel Xeon)"}, {"method": "r²SCANh", "program": "our DFT code", "values": {"magnetic order": "none", "net spin moment": 0.0, "spin moment of Co": 0.0}, "vCPU_hours": 14, "longest_run": "Our DFT code, r²SCANh relaxation (4 atoms, 9×9×9 k-mesh, spin-polarised, 9 steps): 19 min on 16 vCPUs (AMD EPYC)"}]}, "without_a_value": [{"methods": ["PBE+U in our DFT code"], "why": "Our set-up doesn't run it: PBE+U's Hubbard U and elements' energies were fitted to oxides, and don't hold in an alloy."}, {"methods": ["SCAN in VASP"], "why": "Our set-up doesn't run it."}, {"methods": ["revTPSS in VASP"], "why": "Our set-up doesn't run it."}, {"methods": ["MS2 in VASP"], "why": "It gave no result. The electrons settled in another state when the bands were calculated."}]}